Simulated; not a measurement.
{"formula": "ScRhCl6", "space_group": "C2", "property": "band gap", "method": {"name": "HSE06, without phonons or spin–orbit coupling, but for the values that name the coupling", "program": "dft", "known_error": "In our tests on 13 compounds of Ru, Rh or Os without moments, to which it gave under 2.3 eV, HSE06's gap was always wider than the measured one, by 0.35 eV on average."}, "notes": ["If this gap lies between the filled and the empty d levels of Rh, excitations within that shell can absorb light far below it.", "HSE06's band edges were sought on its k-mesh, at points where the ground state's bands lie at or near their edges, and where its own levels pointed to a narrower gap. So a place that symmetry doesn't fix is usually taken from those bands, and is only rough.", "Coordinates of k are in the reciprocal axes of the conventional cell."], "structure": {"cell": {"a": 6.094, "b": 10.53, "c": 6.165, "beta": 108.77}, "sites": [["Sc", "2a", 0, 0, 0], ["Rh", "2a", 0, 0.333, 0], ["Cl", "4c", 0.2278, 0.1749, 0.239], ["Cl", "4c", 0.2372, 0.336, 0.7651], ["Cl", "4c", 0.238, 0.4883, 0.2368]], "relaxed_in": "r²SCAN+rVV10", "starting_structure": "a calculated one from the Open Quantum Materials Database"}, "values": {"band_gap_eV": 3.42, "gap_type": "indirect", "valence_top_at": "near k = (0.47, 0, −0.53)", "conduction_bottom_at": "near k = (0.19, 0.92, 0.34)", "least_direct_gap_eV": 3.49, "least_direct_gap_at": "zone-boundary point k = (0.5, 0.5, 0)", "band_gap_with_spin_orbit_eV": 3.41}, "ground_state": {"method": "r²SCAN+rVV10", "program": "dft", "energy_above_hull_meV_per_atom": 17, "band_gap_eV": 2.09, "magnetic_order": "none"}, "notes_on_the_results": {"notes": ["The gap with spin–orbit coupling is HSE06's, less the 0.01 eV that the coupling takes from the gap in r²SCAN on this structure."]}, "run_times": {"this_property": ["HSE06 single point with band energies (8 atoms, 63 k-points, bands at 9 k-points): 31 s on 16 vCPUs (Intel Xeon).", "r²SCAN single point, 2 runs (8 atoms): 5 s (60 k-points) and 20 s (6×6×6 k-mesh) on 4 vCPUs.", "r²SCAN single point with band energies, 3 runs (8 atoms, 60 k-points): from 6 s (bands at 10 k-points) to 16 s (bands at 47 k-points) on 4 vCPUs, summing to 35 s.", "r²SCAN+SOC single point with band energies (8 atoms, 60 k-points, with a search for the band edges over many further k-points): 24 s on 16 vCPUs (Intel Xeon).", "Together these used 19 vCPU-minutes.", "Of these, the runs added for a study of the band edges with spin–orbit coupling (methods run: r²SCAN, r²SCAN+SOC) used 10 vCPU-minutes.", "A calculation may also rest on runs that weren't added for it."]}}